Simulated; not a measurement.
{"formula": "CsYGeCl6", "space_group": "P312", "property": "orbital make-up of the electronic states", "method": {"name": "r²SCAN+rVV10, with Löwdin's projections of the states", "program": "our DFT code", "known_error": "In our tests on 61 crystals, our DFT code and VASP agreed within 0.05 eV on a centre and 1 point on a share nine times in ten, but another choice of orbitals often changes a share by 10 to 60% of itself, and typically moves a centre by 0.1 eV, or by 0.3 for an early metal's d and 0.7 for a metal's p."}, "notes": ["Our DFT code projects the states on free atoms' orbitals, made orthogonal by Löwdin's method, and our own script averages over energy, so counts and shares are approximate.", "A shell's centre is the mean energy of the middle 80% of its filled states, over all its element's atoms, and its marks are the means around their 10% and 90% points. Its count includes its share of the bonds, so a formally empty shell has one too.", "Energies are from the valence-band top, and states are counted down to −17 eV. A shell may have gaps between its marks, so its centre is a mean and needn't be a level. Weight in a distant band can pull a mark far out, and the centre too.", "The shares of the highest filled and the lowest empty state are means over any states that are degenerate with them. Those within 0.3 eV can differ, since a flatter band nearby can outweigh that state.", "The rest of the states lies in shells that aren't named, such as most elements' outer s, or in no orbital, as between the atoms. Most metals' empty p shells aren't projected on, so their neighbours' counts and shares take in part of that weight.", "The empty d shell of Cs isn't projected on, so the other atoms' shares take in part of that weight.", "The d shell of Y is wide enough to take in part of the neighbours' states, so its weight in the filled states can be too high.", "These states are calculated without spin–orbit coupling, which would split Cs 5p.", "The remaining notes are on the crystal's structure and ground state.", "The gap of a halide in r²SCAN+rVV10 is typically 25 to 35% too narrow, by our tests."], "values": {"filled_shells": {"Cs 5p": {"electrons_per_atom": 6.0, "centre_eV": -6.75, "lower_mark_eV": -6.9, "upper_mark_eV": -6.5}, "Y 4d": {"electrons_per_atom": 1.6, "centre_eV": null, "lower_mark_eV": null, "upper_mark_eV": -1.6}, "Ge 4s": {"electrons_per_atom": 2.0, "centre_eV": -5.26, "lower_mark_eV": -8.6, "upper_mark_eV": 0.0}, "Ge 4p": {"electrons_per_atom": 1.4, "centre_eV": null, "lower_mark_eV": null, "upper_mark_eV": -2.8}, "Cl 3p": {"electrons_per_atom": 5.5, "centre_eV": -2.23, "lower_mark_eV": -3.4, "upper_mark_eV": -1.4}}, "shares_within_0.3_eV_of_the_valence_band_top_percent": {"Cl 3p": 66, "Ge 4s": 29, "Y 4d": 3, "the rest": 2}, "shares_within_0.3_eV_of_the_conduction_band_bottom_percent": {"Y 4d": 44, "Ge 4p": 39, "Cl 3p": 8, "the rest": 9}, "shares_of_the_highest_filled_state_percent": {"Cl 3p": 67, "Ge 4s": 28, "Y 4d": 3, "the rest": 2}, "shares_of_the_lowest_empty_state_percent": {"Ge 4p": 53, "Y 4d": 27, "Cl 3p": 8, "the rest": 12}}, "structure": {"cell": {"a": 6.913, "c": 7.523}, "sites": [["Cs", "1a", 0, 0, 0], ["Y", "1d", "1/3", "2/3", 0.5], ["Ge", "1f", "2/3", "1/3", 0.5], ["Cl", "6l", 0.0023, 0.3766, 0.2983]], "relaxed_in": "r²SCAN+rVV10", "starting_structure": "a calculated one from the Alexandria database"}, "ground_state": {"method": "r²SCAN+rVV10", "program": "our DFT code", "energy_above_hull_meV_per_atom": 63, "magnetic_order": "none"}, "notes_on_the_results": {"notes": ["Part of Y 4d lies far down, among the s bands, which pull its lower mark down to −14.4 eV, and can pull its centre too, which comes out at −4.25 eV, so neither is given as a value.", "Part of Ge 4p lies far down, among the s bands, which pull its lower mark down to −14.4 eV, and can pull its centre too, which comes out at −4.84 eV, so neither is given as a value.", "The highest energy at which Cs 5p holds most of the states is −6.57 eV, and the next band begins 2.95 eV above that."]}, "run_times": {"this_property": ["Our DFT code, r²SCAN+rVV10 single point with density of states (9 atoms, 100 k-points, 800-point k-mesh for the density of states): 31 s on 16 vCPUs (Intel Xeon)."]}}